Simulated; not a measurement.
{"film": "amorphous In–Ga oxide (In:Ga = 1:1)", "defect": "one H in an oxygen vacancy", "method": "Plane-wave PAW DFT in VASP 6.6.1, with the potentials In_d, Ga_d_GW, Zn, O and H, at 450 eV, in a periodic amorphous cell of about 72 metal atoms, made self-consistent at the one k-point (¼, ¼, ¼). Each run begins with a rough one in PBEsol, which in a charged cell gives a BRMIX warning, as it starts from neutral atoms. Every run is a single point at a structure that r²SCAN relaxed in our DFT code, in a cell that a learned potential had quenched. A defect's structure is a minimum from a search about one site. It needn't be the lowest there, nor its charge the stable one. The cell has one defect for about 100 O, and a uniform background cancels any charge. Its O are matched to the perfect film's by the least movement, which also names any vacant site, and a distance from the defect is from the nearest of that site and its H. r²SCAN and LAK are meta-GGAs, and HSE06 is a screened hybrid. A quadrupole coupling, as NMR sees it, is C_Q = eQV_zz/h, where V_zz is the largest principal value in size of the electric field gradient at the nucleus, with the atoms at rest and no spin. η is that tensor's asymmetry, from 0 to 1, and near 1 the sign of C_Q means little. Q is 2.85783 for ²H, −25.58 for ¹⁷O, 772 for ¹¹⁵In, 107 for ⁷¹Ga and 122 for ⁶⁷Zn, in mb (Pyykkö, Mol. Phys. 116, 1328, 2018), the last good to 8%. The cores are frozen, so their polarisation is left out. The atoms described are any H, any hydroxyl's O, the nearest metal to any H on metal and, where electrons are trapped, the nearby metal or pair of metals whose spheres gain most s electrons in r²SCAN. Beside an H, those must also match the metals that hold the electrons in our DFT code. If that leaves no O or no metal, the most changed one is added, which is that within 4 Å whose 1s level the defect moves most, up or down. In, Ga and Zn count as bonded to O within 2.65, 2.35 and 2.5 Å, and to H within 2.45, 2.2 and 2.25, and H to O within 1.3.", "film's_making": "The film is modelled by 8 cubic, periodic and stoichiometric cells of 180 atoms, with no surface and no hydrogen of their own. A learned potential cooled each from a melt, at 10 K/ps from 1,900 to 700 K, at no pressure. r²SCAN relaxed the cells to zero pressure, though a cube keeps a shear stress of about 1 GPa, and aged them: it put a vacancy (neutral, and +2) or a proton at each O, or a hydride beside each metal atom, relaxed, undid that and relaxed again, and kept any form that was over 0.04 eV lower with no O–O or metal–metal bond. A wider search can still find lower ones. A sputtered or ALD film isn't made so, and its structure may differ.", "known_errors": "Against PySCF's r²SCAN with all electrons in 11 small molecules, the gradients at In, Ga and Zn were on average 10 to 12% too small with the usual potentials, and 2 to 4% with semicore ones, which free the next s and p shells. With either they were about 4% too small at O, and 3% too large at H. In four cells of amorphous InGaZnO₄, semicore potentials raised In's by 10%, Ga's by 9% and Zn's by 4%. No value here is corrected for that. In five defects' cells with the usual potentials, a cutoff of 600 eV or four k-points moved an element's in r²SCAN by under 1% on average. No larger cell was tried, and no second code has repeated a film.", "lab_check": "Against seven measured couplings of Zn, Ga and O in crystalline oxides and hydroxides, r²SCAN's median miss was 20%, which misses our bar of 15%, LAK's 20% and HSE06's 18%. r²SCAN's were 20 to 26% too small at three Ga, 43% at the one Zn, and up to 17% too large at three O. With semicore potentials, which we tried afterwards, its median miss was 18%. We found none at In or H, or in a film.", "series": "Quadrupole couplings: single H atoms in oxygen vacancies in amorphous In–Ga oxide (In:Ga = 1:1)", "cell": {"name": "cell 8, site 73, from a later search", "atoms_with_no_defect": "In36 Ga36 O108", "side_Å": 13.16, "film's_density_g/cm³": 6.02}, "charge": "−1", "hydrogen_is": "H on metal", "metals_about_the_vacant_site_in_the_perfect_film": "In2Ga", "atoms_within_4_Å_of_the_defect_or_described_below,_by_their_numbers_in_this_cell,_xyz_in_Å": "the vacant site: -0.83 -0.91 1.65; H 179: 0.00 0.00 0.00; Ga 62: -0.63 -1.32 3.16; In 16: 0.42 -1.69 0.03; In 12: -2.73 -1.22 1.22; O 106: 0.30 -2.83 1.83; O 91: -0.16 0.60 -2.52; Ga 46: 2.44 0.81 0.52; O 95: 2.50 -0.94 0.11; O 161: -1.86 -2.24 -0.55; O 121: 1.54 1.31 2.04; O 96: -2.77 0.78 -0.30; Ga 45: 0.66 2.14 -1.85; O 166: 1.27 -1.16 3.78; O 170: -1.48 -0.16 4.49; O 97: -1.00 2.63 -1.07; Ga 47: -1.94 1.08 -2.07; O 83: 2.20 2.10 -0.81; O 89: -2.70 -3.53 1.85; O 99: -0.83 -2.69 4.42; O 162: -3.84 -0.12 2.75; O 176: -1.07 2.33 2.48; In 35: -2.14 2.51 0.73; O 137: 0.98 -3.23 -1.20; In 2: -2.51 1.49 3.83; Ga 64: 1.76 0.59 3.76; In 5: -1.30 -4.27 3.20; In 8: 2.29 -2.85 2.60; Ga 58: -2.35 -2.13 -2.36", "about_this_form": ["In r²SCAN this form's highest filled level lies over the conduction edge or within 0.3 eV of it, so in a larger cell the band may take its electrons.", "Its H is bonded as at charge +1, and metals nearby trap the two further electrons. Except in Ga-rich films with no In, such forms nearly always lie over their site's form at +1 in HSE06, even with the Fermi level at the conduction edge."], "nuclei": [{"nucleus": "²H of atom 179", "is": "an H on metal", "neighbours_(and_how_many_O_each_metal_has)": "In at 1.74 Å (4 O); nearest O at 2.60 and 2.67 Å", "C_Q_MHz": {"r²SCAN": 0.058, "LAK": 0.06, "HSE06": 0.059}, "η": {"r²SCAN": 0.17, "LAK": 0.17, "HSE06": 0.17}}, {"nucleus": "¹⁷O of atom 170", "is": "the most changed O within 4 Å", "neighbours_(and_how_many_O_each_metal_has)": "Ga at 1.86 Å (4 O), Ga at 1.96 Å (4 O), In at 2.06 Å (6 O)", "from_the_defect_Å": 3.01, "in_the_perfect_film": "Ga at 1.84 Å (4 O), Ga at 1.88 Å (4 O), In at 2.07 Å (6 O)", "moved_from_there_Å": 0.18, "in_the_perfect_film_in_r²SCAN": {"C_Q_MHz": 6.01, "η": 0.21}, "C_Q_MHz": {"r²SCAN": 5.84, "LAK": 5.4, "HSE06": 6.04}, "η": {"r²SCAN": 0.28, "LAK": 0.31, "HSE06": 0.28}}, {"nucleus": "¹¹⁵In of atom 16", "is": "the nearest metal to an H on metal", "neighbours": "O at 2.05, 2.14, 2.20 and 2.42 Å; H at 1.74 Å; nearest metal Ga at 3.24 Å", "from_the_defect_Å": 1.74, "in_the_perfect_film": "O at 2.05, 2.11, 2.13, 2.15 and 2.37 Å; nearest metal In at 3.26 Å", "moved_from_there_Å": 0.47, "in_the_perfect_film_in_r²SCAN": {"C_Q_MHz": -260, "η": 0.72}, "C_Q_MHz": {"r²SCAN": -435, "LAK": -428, "HSE06": -451}, "η": {"r²SCAN": 0.26, "LAK": 0.28, "HSE06": 0.27}}, {"nucleus": "¹¹⁵In of atom 12", "is": "a metal with a share of the trapped electrons", "neighbours": "O at 2.18, 2.22, 2.31, 2.40 and 2.51 Å; nearest metal Ga at 2.86 Å", "from_the_defect_Å": 1.98, "in_the_perfect_film": "O at 2.08, 2.16, 2.16, 2.17, 2.33 and 2.38 Å; nearest metal In at 3.25 Å", "moved_from_there_Å": 0.24, "s_electrons_gained_in_r²SCAN": 0.13, "in_the_perfect_film_in_r²SCAN": {"C_Q_MHz": 283, "η": 0.43}, "C_Q_MHz": {"r²SCAN": 295, "LAK": 299, "HSE06": 314}, "η": {"r²SCAN": 0.24, "LAK": 0.23, "HSE06": 0.21}}, {"nucleus": "⁷¹Ga of atom 62", "is": "a metal with a share of the trapped electrons", "neighbours": "O at 1.88, 1.96, 2.00 and 2.22 Å; nearest metal In at 2.86 Å", "from_the_defect_Å": 1.57, "in_the_perfect_film": "O at 1.83, 1.83, 1.84 and 1.89 Å; nearest metal Ga at 2.93 Å", "moved_from_there_Å": 0.37, "s_electrons_gained_in_r²SCAN": 0.07, "in_the_perfect_film_in_r²SCAN": {"C_Q_MHz": -16.0, "η": 0.91}, "C_Q_MHz": {"r²SCAN": -19.5, "LAK": -21.5, "HSE06": -20.0}, "η": {"r²SCAN": 0.72, "LAK": 0.65, "HSE06": 0.71}}], "other_atoms_within_4_Å": {"columns": "the atom (and its neighbours), its distance from the defect in Å, C_Q in MHz in the perfect film in r²SCAN, the same here in r²SCAN, LAK and HSE06, and η here in r²SCAN", "rows": ["O 106 (In3Ga, was In3) 2.24 3.56 2.57 2.43 2.80 0.39", "O 91 (InGa2) 2.60 4.47 5.68 5.39 5.84 0.48", "Ga 46 (4 O) 2.62 -18.9 -19.4 -19.5 -20.3 0.83", "O 95 (InGa2) 2.67 5.82 4.74 4.32 4.96 0.62", "O 161 (In3Ga) 2.78 -2.30 2.64 -2.50 2.73 0.97", "O 121 (InGa2) 2.87 5.22 5.43 5.18 5.56 0.38", "O 96 (In3Ga) 2.89 1.46 1.73 1.58 1.89 0.65", "Ga 45 (4 O) 2.91 19.2 19.1 19.1 19.8 0.34", "O 166 (In2Ga2, was InGa2) 3.00 4.05 3.54 3.36 3.65 0.45", "O 97 (InGa3, was InGa2) 3.01 -2.90 -2.55 -2.35 -2.72 0.75", "Ga 47 (5 O) 3.04 10.1 9.7 9.8 10.0 0.92", "O 83 (Ga3) 3.15 5.71 5.76 5.34 6.00 0.10", "O 89 (In4) 3.23 -1.62 -1.71 -1.61 -1.84 0.49", "O 99 (In2Ga) 3.29 4.15 3.75 3.48 3.89 0.75", "O 162 (In3Ga, was In2Ga) 3.30 5.55 4.05 3.80 4.17 0.46", "O 176 (In3) 3.35 6.02 5.83 5.42 6.11 0.34", "In 35 (5 O) 3.38 -151 176 173 186 0.64", "O 137 (InGa2) 3.58 5.30 5.18 4.74 5.48 0.31", "In 2 (6 O) 3.65 179 193 193 202 0.59", "Ga 64 (4 O) 3.66 17.4 21.2 21.2 22.0 0.95", "In 5 (5 O) 3.73 -159 233 233 245 0.85", "In 8 (6 O) 3.79 -205 -197 -195 -207 0.93", "Ga 58 (4 O, was 5 O) 3.95 20.1 20.9 21.2 21.5 0.54"]}, "run_times": ["r²SCAN ground state, with core levels and field gradients, in VASP, 2 runs (180 atoms): 681 to 702 s each on 16 vCPUs (AMD EPYC, Intel Xeon).", "LAK ground state, with core levels and field gradients, in VASP (180 atoms): 780 s on 16 vCPUs (Intel Xeon).", "HSE06 ground state, with core levels and field gradients, in VASP (180 atoms): 2,064 s on 16 vCPUs (Intel Xeon)."]}